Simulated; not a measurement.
{"material": "TaIr₃ on AlGaAs₂(001)", "family": "metallic compounds on III–V and II–VI semiconductors", "design": {"semiconductor": "AlGaAs2", "face": "(001)", "contact": "TaIr3"}, "name": "TaIr₃ on AlGaAs₂(001)", "semiconductor": "AlGaAs2", "semiconductor_face": "(001)", "contact": "TaIr3", "contact_structure": "relaxed from COD 1538001", "contact_space_group": "Pm-3m", "spin": "none, so any magnetic order is left out", "terminating_element": null, "segregated_element": null, "method": "Periodic cells of alternating semiconductor and contact, each with two interfaces and its own orientation of the contact, which takes the strain. The learned potential PET-MAD chose each cell's endings and arrangement. Our DFT code then relaxed all but the semiconductor's middle in r²SCAN (PAW, 480 eV). A barrier joins r²SCAN's Fermi level to the bulk's HSE06 band edges through the electrostatic potential in that middle, with spin–orbit coupling in the valence edge. It and the interface energy are means of the cell's two interfaces. The interface energy is against the bulk semiconductor and the strained contact, whose strain energy is the learned potential's, at the chemical potentials given, which are in the middle of any range that is left free, and against the pure element for any added atoms. That with no reservoir has each cell at the potentials that favour it least, of those that the two crystals allow with the difference between the two mixed elements held as given. A relaxation has settled once its forces are under 0.12 eV/Å and the next step promises under 0.03 eV, or once they are under 0.35 eV/Å and two steps have gained under 0.03 eV.", "check_against_measurements": {"summary": "This method failed its comparison with measurements on such contacts. Against 47 published barriers of cleanly laid contacts on III–V crystals, nearly all pure metals and two on an antimony-covered face, it was 0.30 eV off (root mean square), and 0.19 eV too low on average. The difference between two contacts on one crystal was 0.22 eV off, which is worse than the 0.17 eV of predicting none, though the difference between two semiconductors under one metal did beat that. These compounds, the ordered alloys and interface energies are unchecked. So these values are this method's, and aren't known to be a real contact's.", "properties": {}}, "notes": ["arsenic's chemical potential is against its layers as r²SCAN relaxed them, which lie much further apart than in grey arsenic", "every interface is clean and at 0 K; the search lets the outer 3 to 4 Å of each crystal mix, which for a reactive metal can take up most or all of the contact, as that may be only 11 Å thick", "the search is short and can miss the lowest arrangement, and the barriers have no image lowering or band bending", "the k-mesh is shifted to leave out the zone's centre, so states at a band's very edge aren't sampled; a negative barrier means that the Fermi level lies in the band, and its size is rough", "VASP supplied the band edges' small steps from the k-mesh to the true extrema, and the spin–orbit shift", "the two mixed elements' chemical potentials differ as the energies of formation of AlAs and GaAs do, or as nearly as the contact allows", "AlGaAs₂ is an ordered crystal, which stands for the alloy with equal parts", "a parent compound's calculated gap is 0.2 to 0.4 eV too narrow, so this crystal's is probably narrower than the real alloy's"], "caution": "Some of these results are doubtful; see the notes after them.", "electron_barrier_eV": 0.93, "hole_barrier_eV": 0.81, "hse06_band_gap_eV": 1.74, "interface_energy_J_per_m2": 1.18, "interface_energy_with_no_reservoir_J_per_m2": 1.88, "values_are": "means over the cells", "cells_without_a_result": 0, "barrier_standard_error_eV": 0.15, "barrier_standard_error_is": "from the difference between a cell's two interfaces", "chemical_potentials_against_the_elements_eV": {"Al": -0.79, "Ga": -0.45, "As": -0.45, "Ta": -1.5, "Ir": -0.5}, "cells": [{"contact_face": "(100)", "contact_strains_percent": [3.0, 3.0], "area_angstrom2": 64.5, "formula": "Al23As32Ga16Ir44Ta12", "electron_barrier_eV": 0.81, "hole_barrier_eV": 0.93, "interface_energy_J_per_m2": 0.99, "rough_electron_barriers_at_the_semiconductors_upper_and_lower_faces_from_the_field_in_its_middle_eV": [0.7, 0.91], "k_mesh": [4, 4, 1], "largest_force_eV_per_angstrom": 0.115, "relaxation_settled": true, "thickest_mixed_layer_angstrom": 0.0, "contact_atoms": 56, "contact_atoms_over_3.6_angstrom_from_the_semiconductors": 29, "structure_from_the_learned_potential": {"lattice_angstrom": [[8.029, 0.0, 0.0], [0.0, 8.029, 0.0], [4.003, 3.994, 37.69]], "species": ["Ir", "Ir", "Ir", "Ir", "Ta", "Ta", "Ta", "Ta", "Ir", "Ir", "Ir", "Ir", "Ir", "Ir", "Ir", "Ir", "Al", "Al", "Al", "Al", "Al", "As", "As", "As", "As", "Ga", "Ga", "Ga", "Ga", "As", "As", "As", "As", "Al", "Al", "Al", "Al", "As", "As", "As", "As", "Ga", "Ga", "Ga", "Ga", "As", "As", "As", "As", "Al", "Al", "Al", "Al", "As", "As", "As", "As", "Ga", "Ga", "Ga", "Ga", "As", "As", "As", "As", "Al", "Al", "Al", "Al", "As", "As", "As", "As", "Ga", "Ga", "Ga", "Ga", "As", "As", "As", "As", "Al", "Al", "Al", "Al", "Al", "Al", "Ir", "Ir", "Ir", "Ir", "Ir", "Ir", "Ir", "Ir", "Ta", "Ta", "Ta", "Ta", "Ir", "Ir", "Ir", "Ir", "Ir", "Ir", "Ir", "Ir", "Ir", "Ir", "Ir", "Ir", "Ta", "Ta", "Ta", "Ta", "Ir", "Ir", "Ir", "Ir", "Ir", "Ir", "Ir", "Ir", "Ir", "Ir", "Ir", "Ir"], "cartesian_positions_angstrom": [[5.963, 6.052, -13.489], [2.064, 6.052, -13.488], [2.063, 1.984, -13.489], [5.963, 1.983, -13.489], [8.025, 4.021, -13.49], [8.026, 0.006, -13.428], [4.012, 0.006, -13.404], [4.012, 4.02, -13.338], [8.03, 2.036, -11.719], [8.03, 6.002, -11.717], [1.961, 4.018, -11.673], [6.066, 4.019, -11.673], [1.974, 0.005, -11.574], [6.055, 0.005, -11.574], [4.016, 6.056, -11.52], [4.015, 1.984, -11.522], [8.029, 0.007, -10.106], [1.926, 2.117, -10.049], [1.926, 5.921, -10.05], [6.104, 2.117, -10.051], [6.107, 5.92, -10.05], [4.016, 2.015, -8.704], [4.018, 6.024, -8.705], [0.004, 6.0, -8.382], [0.001, 2.037, -8.382], [4.018, 8.034, -7.251], [4.016, 4.019, -7.254], [0.005, 0.005, -6.936], [-0.0, 4.02, -6.914], [5.956, 0.0, -5.677], [5.947, 4.015, -5.674], [2.082, 0.0, -5.676], [2.084, 4.015, -5.675], [6.022, 6.022, -4.256], [6.022, 2.007, -4.256], [2.007, 6.022, -4.256], [2.007, 2.007, -4.256], [0.0, 6.022, -2.844], [0.0, 2.007, -2.844], [4.015, 6.022, -2.844], [4.015, 2.007, -2.844], [0.0, 0.0, -1.422], [0.0, 4.015, -1.422], [4.015, 0.0, -1.422], [4.015, 4.015, -1.422], [6.022, 0.0, 0.0], [6.022, 4.015, 0.0], [2.007, 0.0, 0.0], [2.007, 4.015, 0.0], [6.022, 6.022, 1.411], [6.022, 2.007, 1.411], [2.007, 6.022, 1.411], [2.007, 2.007, 1.411], [0.0, 6.022, 2.822], [0.0, 2.007, 2.822], [4.015, 6.022, 2.822], [4.015, 2.007, 2.822], [0.0, 0.0, 4.245], [0.0, 4.015, 4.245], [4.015, 0.0, 4.245], [4.015, 4.015, 4.245], [6.02, -0.004, 5.677], [6.02, 4.011, 5.677], [2.011, -0.004, 5.677], [2.01, 4.011, 5.677], [6.003, 6.018, 7.081], [6.003, 2.003, 7.08], [2.022, 2.003, 7.081], [2.022, 6.018, 7.081], [8.027, 6.015, 8.484], [8.027, 2.0, 8.484], [4.013, 2.0, 8.525], [4.013, 6.015, 8.526], [8.027, 8.021, 9.884], [8.027, 4.006, 9.883], [4.016, 8.022, 9.943], [4.017, 4.007, 9.942], [1.955, 3.997, 11.409], [1.954, 8.012, 11.412], [6.073, 8.011, 11.417], [6.074, 3.996, 11.418], [1.835, 1.991, 13.055], [1.835, 6.003, 13.055], [6.179, 1.988, 13.059], [6.179, 6.004, 13.059], [4.006, 8.012, 13.114], [4.005, 3.997, 13.112], [4.003, 1.989, 14.537], [4.003, 6.003, 14.537], [6.01, 3.996, 14.747], [1.992, 8.009, 14.744], [8.019, 6.004, 14.754], [8.019, 1.989, 14.754], [1.994, 3.995, 14.748], [6.011, 8.01, 14.748], [8.017, 8.013, 16.53], [8.015, 3.999, 16.527], [4.003, 3.998, 16.533], [4.001, 8.013, 16.529], [5.96, 6.002, 16.574], [5.96, 1.988, 16.574], [2.049, 6.003, 16.574], [2.049, 1.987, 16.574], [8.019, 6.003, 18.481], [8.019, 1.989, 18.481], [4.004, 6.007, 18.501], [4.004, 1.986, 18.501], [2.002, 3.998, 18.483], [2.005, 8.013, 18.484], [6.005, 3.998, 18.484], [6.002, 8.013, 18.483], [8.017, 3.999, 20.391], [8.015, 8.014, 20.385], [4.001, 3.999, 20.395], [4.002, 8.013, 20.416], [1.994, 6.006, 20.389], [1.994, 1.987, 20.39], [6.01, 6.007, 20.39], [6.01, 1.987, 20.39], [8.018, 6.008, 22.287], [8.019, 1.987, 22.287], [4.004, 5.994, 22.302], [4.004, 2.001, 22.302], [1.989, 3.999, 22.278], [1.977, 8.014, 22.291], [6.018, 3.999, 22.278], [6.029, 8.014, 22.292]]}, "structure_relaxed_in_r2scan": {"lattice_angstrom": [[8.029, 0.0, 0.0], [0.0, 8.029, 0.0], [4.006, 3.996, 37.657]], "species": ["Ir", "Ir", "Ir", "Ir", "Ta", "Ta", "Ta", "Ta", "Ir", "Ir", "Ir", "Ir", "Ir", "Ir", "Ir", "Ir", "Al", "Al", "Al", "Al", "Al", "As", "As", "As", "As", "Ga", "Ga", "Ga", "Ga", "As", "As", "As", "As", "Al", "Al", "Al", "Al", "As", "As", "As", "As", "Ga", "Ga", "Ga", "Ga", "As", "As", "As", "As", "Al", "Al", "Al", "Al", "As", "As", "As", "As", "Ga", "Ga", "Ga", "Ga", "As", "As", "As", "As", "Al", "Al", "Al", "Al", "As", "As", "As", "As", "Ga", "Ga", "Ga", "Ga", "As", "As", "As", "As", "Al", "Al", "Al", "Al", "Al", "Al", "Ir", "Ir", "Ir", "Ir", "Ir", "Ir", "Ir", "Ir", "Ta", "Ta", "Ta", "Ta", "Ir", "Ir", "Ir", "Ir", "Ir", "Ir", "Ir", "Ir", "Ir", "Ir", "Ir", "Ir", "Ta", "Ta", "Ta", "Ta", "Ir", "Ir", "Ir", "Ir", "Ir", "Ir", "Ir", "Ir", "Ir", "Ir", "Ir", "Ir"], "cartesian_positions_angstrom": [[5.974, 6.049, -13.498], [2.055, 6.049, -13.498], [2.055, 1.985, -13.498], [5.974, 1.986, -13.498], [8.03, 4.017, -13.466], [8.029, 0.002, -13.418], [4.015, 0.002, -13.352], [4.015, 4.017, -13.34], [8.029, 2.031, -11.724], [8.029, 6.003, -11.724], [1.968, 4.017, -11.696], [6.061, 4.017, -11.697], [1.969, 0.002, -11.601], [6.06, 0.003, -11.601], [4.014, 6.019, -11.542], [4.014, 2.015, -11.542], [8.029, 0.003, -10.127], [1.935, 2.118, -10.048], [1.935, 5.917, -10.048], [6.094, 2.118, -10.048], [6.093, 5.917, -10.048], [4.014, 2.007, -8.68], [4.015, 6.025, -8.68], [-0.0, 5.985, -8.383], [-0.001, 2.048, -8.383], [4.015, 8.031, -7.259], [4.015, 4.016, -7.262], [0.001, 0.002, -6.962], [-0.0, 4.017, -6.91], [5.955, 0.0, -5.68], [5.944, 4.015, -5.667], [2.076, 0.0, -5.679], [2.086, 4.015, -5.668], [6.022, 6.022, -4.256], [6.022, 2.007, -4.256], [2.007, 6.022, -4.256], [2.007, 2.007, -4.256], [0.0, 6.022, -2.844], [0.0, 2.007, -2.844], [4.015, 6.022, -2.844], [4.015, 2.007, -2.844], [0.0, 0.0, -1.422], [0.0, 4.015, -1.422], [4.015, 0.0, -1.422], [4.015, 4.015, -1.422], [6.022, 0.0, 0.0], [6.022, 4.015, 0.0], [2.007, 0.0, 0.0], [2.007, 4.015, 0.0], [6.022, 6.022, 1.411], [6.022, 2.007, 1.411], [2.007, 6.022, 1.411], [2.007, 2.007, 1.411], [0.0, 6.022, 2.822], [0.0, 2.007, 2.822], [4.015, 6.022, 2.822], [4.015, 2.007, 2.822], [0.0, 0.0, 4.245], [0.0, 4.015, 4.245], [4.015, 0.0, 4.245], [4.015, 4.015, 4.245], [6.02, -0.004, 5.67], [6.02, 4.011, 5.67], [2.009, -0.004, 5.67], [2.009, 4.011, 5.67], [6.009, 6.018, 7.09], [6.009, 2.003, 7.089], [2.016, 2.003, 7.089], [2.016, 6.018, 7.09], [8.027, 6.015, 8.498], [8.027, 2.0, 8.498], [4.012, 2.0, 8.523], [4.012, 6.016, 8.524], [8.024, 8.021, 9.904], [8.024, 4.006, 9.903], [4.011, 8.022, 9.949], [4.011, 4.007, 9.945], [1.97, 4.002, 11.399], [1.969, 8.017, 11.403], [6.049, 8.016, 11.404], [6.048, 4.002, 11.4], [1.819, 1.994, 13.055], [1.819, 6.006, 13.055], [6.193, 1.994, 13.054], [6.193, 6.006, 13.054], [4.006, 8.014, 13.178], [4.006, 3.999, 13.176], [4.006, 1.992, 14.592], [4.006, 6.006, 14.592], [6.034, 3.999, 14.76], [1.977, 8.014, 14.757], [8.02, 6.006, 14.771], [8.02, 1.99, 14.771], [1.977, 3.999, 14.76], [6.035, 8.014, 14.756], [8.02, 8.013, 16.54], [8.02, 3.998, 16.538], [4.005, 3.999, 16.538], [4.006, 8.013, 16.535], [5.982, 6.007, 16.592], [5.982, 1.991, 16.592], [2.029, 6.007, 16.592], [2.029, 1.991, 16.592], [8.02, 6.006, 18.486], [8.02, 1.991, 18.486], [4.005, 6.006, 18.497], [4.005, 1.99, 18.497], [2.004, 3.999, 18.485], [2.005, 8.013, 18.486], [6.006, 3.998, 18.484], [6.005, 8.013, 18.486], [8.02, 3.999, 20.383], [8.02, 8.013, 20.384], [4.005, 3.998, 20.398], [4.005, 8.013, 20.408], [1.995, 6.005, 20.371], [1.995, 1.992, 20.371], [6.015, 6.004, 20.371], [6.015, 1.992, 20.371], [8.02, 6.002, 22.243], [8.02, 1.995, 22.244], [4.005, 6.003, 22.28], [4.005, 1.994, 22.28], [1.986, 3.998, 22.256], [1.988, 8.013, 22.264], [6.024, 3.998, 22.256], [6.022, 8.013, 22.264]]}}, {"contact_face": "(100)", "contact_strains_percent": [3.0, 3.0], "area_angstrom2": 80.6, "formula": "Al22As43Ga21Ir55Ta15", "electron_barrier_eV": 1.05, "hole_barrier_eV": 0.69, "interface_energy_J_per_m2": 1.04, "rough_electron_barriers_at_the_semiconductors_upper_and_lower_faces_from_the_field_in_its_middle_eV": [0.85, 1.25], "k_mesh": [4, 4, 1], "largest_force_eV_per_angstrom": 0.099, "relaxation_settled": true, "thickest_mixed_layer_angstrom": 0.0, "contact_atoms": 70, "contact_atoms_over_3.6_angstrom_from_the_semiconductors": 38, "structure_from_the_learned_potential": {"lattice_angstrom": [[4.015, 8.029, 0.0], [-8.029, 4.015, 0.0], [-4.118, -0.0, 36.699]], "species": ["Ir", "Ir", "Ir", "Ir", "Ir", "Ta", "Ta", "Ta", "Ta", "Ta", "Ir", "Ir", "Ir", "Ir", "Ir", "Ir", "Ir", "Ir", "Ir", "Ir", "As", "As", "Al", "Al", "Al", "Ga", "Al", "As", "As", "Al", "As", "As", "As", "As", "As", "Ga", "Ga", "Ga", "Ga", "Ga", "As", "As", "As", "As", "As", "Al", "Al", "Al", "Al", "Al", "As", "As", "As", "As", "As", "Ga", "Ga", "Ga", "Ga", "Ga", "As", "As", "As", "As", "As", "Al", "Al", "Al", "Al", "Al", "As", "As", "As", "As", "As", "Ga", "Ga", "Ga", "Ga", "Ga", "As", "As", "As", "As", "As", "Al", "Al", "Al", "Al", "Al", "As", "As", "As", "As", "As", "Ga", "Ga", "Ga", "As", "As", "Al", "Al", "Ga", "Ga", "As", "As", "Ir", "Ir", "Ir", "Ir", "Ir", "Ir", "Ir", "Ir", "Ir", "Ir", "Ta", "Ta", "Ta", "Ir", "Ta", "Ta", "Ir", "Ir", "Ir", "Ir", "Ir", "Ir", "Ir", "Ir", "Ir", "Ir", "Ir", "Ir", "Ir", "Ir", "Ta", "Ta", "Ta", "Ta", "Ta", "Ir", "Ir", "Ir", "Ir", "Ir", "Ir", "Ir", "Ir", "Ir", "Ir", "Ir", "Ir", "Ir", "Ir", "Ir"], "cartesian_positions_angstrom": [[-2.276, 3.22, -14.398], [-1.551, 8.825, -14.39], [-7.915, 4.001, -14.376], [-4.736, 6.449, -14.347], [0.927, 5.574, -14.342], [1.273, 8.432, -14.376], [-5.107, 3.611, -14.37], [-1.903, 6.022, -14.346], [0.515, 2.83, -14.335], [-4.318, 9.223, -14.33], [-3.919, 2.003, -12.57], [-1.118, 1.609, -12.527], [-0.321, 7.214, -12.518], [-3.507, 4.847, -12.518], [2.479, 6.847, -12.506], [-6.322, 5.188, -12.496], [-2.683, 10.452, -12.461], [-3.093, 7.61, -12.421], [-0.716, 4.43, -12.37], [-5.915, 8.034, -12.299], [-2.446, 3.223, -11.034], [-1.367, 8.866, -10.935], [0.918, 5.72, -10.875], [0.49, 2.715, -10.868], [-4.246, 9.317, -10.861], [-4.735, 6.312, -10.825], [-1.886, 6.078, -10.628], [2.87, 8.167, -10.54], [-6.73, 3.843, -10.426], [-2.124, 1.865, -9.007], [-0.042, 6.051, -8.634], [-3.73, 6.02, -8.641], [-4.45, 9.917, -8.498], [-0.39, 9.995, -8.415], [0.192, 2.181, -8.412], [-3.959, 11.968, -7.17], [-3.983, 7.978, -7.148], [-4.003, 4.026, -7.153], [-0.023, 8.013, -7.074], [0.029, 4.171, -7.039], [-6.004, 4.023, -5.693], [2.048, 4.013, -5.648], [2.037, 8.03, -5.696], [-2.009, 4.035, -5.665], [-2.022, 8.005, -5.643], [-2.007, 10.037, -4.256], [-6.022, 6.022, -4.256], [2.007, 6.022, -4.256], [-2.007, 2.007, -4.256], [-2.007, 6.022, -4.256], [0.0, 10.037, -2.844], [-4.015, 6.022, -2.844], [-4.015, 10.037, -2.844], [0.0, 2.007, -2.844], [0.0, 6.022, -2.844], [-4.015, 4.015, -1.422], [-4.015, 8.029, -1.422], [0.0, 0.0, -1.422], [0.0, 4.015, -1.422], [0.0, 8.029, -1.422], [-6.022, 4.015, 0.0], [2.007, 4.015, 0.0], [2.007, 8.029, 0.0], [-2.007, 4.015, 0.0], [-2.007, 8.029, 0.0], [-2.007, 10.037, 1.411], [-6.022, 6.022, 1.411], [2.007, 6.022, 1.411], [-2.007, 2.007, 1.411], [-2.007, 6.022, 1.411], [0.0, 10.037, 2.822], [-4.015, 6.022, 2.822], [-4.015, 10.037, 2.822], [0.0, 2.007, 2.822], [0.0, 6.022, 2.822], [-4.015, 4.015, 4.245], [-4.015, 8.029, 4.245], [0.0, 0.0, 4.245], [0.0, 4.015, 4.245], [0.0, 8.029, 4.245], [-6.014, 4.105, 5.674], [1.999, 3.917, 5.674], [1.971, 8.049, 5.697], [-2.007, 4.011, 5.65], [-1.97, 8.001, 5.698], [1.872, 5.945, 6.97], [-1.874, 10.106, 6.97], [-1.988, 2.059, 7.124], [-2.029, 5.962, 7.125], [-6.024, 6.018, 7.27], [-4.017, 10.029, 8.06], [-3.976, 2.321, 8.546], [-0.041, 5.692, 8.546], [-3.961, 5.935, 8.675], [-0.058, 2.076, 8.676], [-0.004, 8.021, 9.148], [-3.882, 8.202, 9.542], [3.88, 7.838, 9.546], [1.749, 7.848, 10.788], [-1.756, 8.195, 10.789], [-3.645, 2.711, 11.135], [-0.372, 5.306, 11.138], [-0.593, 2.393, 11.154], [-3.427, 5.62, 11.154], [-6.527, 3.336, 11.355], [-5.518, 8.694, 11.355], [-2.011, 4.009, 12.567], [1.27, 6.431, 12.694], [-1.273, 9.614, 12.695], [-2.365, 1.196, 12.755], [-1.655, 6.821, 12.756], [0.813, 3.615, 12.802], [-4.834, 4.4, 12.805], [-4.018, 10.032, 12.879], [0.41, 0.828, 12.916], [-4.431, 7.186, 12.916], [-0.415, 5.205, 14.628], [-3.61, 2.816, 14.629], [-6.026, 6.018, 14.682], [-0.001, 8.022, 14.625], [-2.832, 8.429, 14.681], [2.82, 7.62, 14.683], [-3.15, 5.553, 14.663], [-0.87, 2.461, 14.663], [-2.368, 11.201, 14.714], [2.365, 4.84, 14.715], [-2.012, 4.011, 16.616], [-4.408, 7.22, 16.59], [1.182, 6.422, 16.593], [-1.192, 9.627, 16.594], [0.383, 0.8, 16.589], [0.785, 3.611, 16.601], [-1.594, 6.818, 16.588], [-4.017, 10.031, 16.607], [1.589, 9.233, 16.589], [-4.804, 4.408, 16.602], [-0.406, 5.221, 18.505], [-2.805, 8.421, 18.506], [2.797, 7.634, 18.503], [-3.62, 2.805, 18.506], [-6.028, 6.02, 18.497], [-0.813, 2.396, 18.503], [-3.21, 5.625, 18.504], [2.41, 4.802, 18.504], [-0.004, 8.024, 18.511], [-2.415, 11.243, 18.504], [-2.01, 4.015, 20.408], [-4.419, 7.214, 20.416], [1.194, 6.413, 20.41], [-1.203, 9.641, 20.417], [0.392, 0.81, 20.413], [0.792, 3.602, 20.409], [-1.602, 6.812, 20.422], [-4.019, 10.035, 20.412], [1.598, 9.243, 20.421], [-4.812, 4.42, 20.409]]}, "structure_relaxed_in_r2scan": {"lattice_angstrom": [[4.015, 8.029, 0.0], [-8.029, 4.015, 0.0], [-4.104, 0.008, 36.64]], "species": ["Ir", "Ir", "Ir", "Ir", "Ir", "Ta", "Ta", "Ta", "Ta", "Ta", "Ir", "Ir", "Ir", "Ir", "Ir", "Ir", "Ir", "Ir", "Ir", "Ir", "As", "As", "Al", "Al", "Al", "Ga", "Al", "As", "As", "Al", "As", "As", "As", "As", "As", "Ga", "Ga", "Ga", "Ga", "Ga", "As", "As", "As", "As", "As", "Al", "Al", "Al", "Al", "Al", "As", "As", "As", "As", "As", "Ga", "Ga", "Ga", "Ga", "Ga", "As", "As", "As", "As", "As", "Al", "Al", "Al", "Al", "Al", "As", "As", "As", "As", "As", "Ga", "Ga", "Ga", "Ga", "Ga", "As", "As", "As", "As", "As", "Al", "Al", "Al", "Al", "Al", "As", "As", "As", "As", "As", "Ga", "Ga", "Ga", "As", "As", "Al", "Al", "Ga", "Ga", "As", "As", "Ir", "Ir", "Ir", "Ir", "Ir", "Ir", "Ir", "Ir", "Ir", "Ir", "Ta", "Ta", "Ta", "Ir", "Ta", "Ta", "Ir", "Ir", "Ir", "Ir", "Ir", "Ir", "Ir", "Ir", "Ir", "Ir", "Ir", "Ir", "Ir", "Ir", "Ta", "Ta", "Ta", "Ta", "Ta", "Ir", "Ir", "Ir", "Ir", "Ir", "Ir", "Ir", "Ir", "Ir", "Ir", "Ir", "Ir", "Ir", "Ir", "Ir"], "cartesian_positions_angstrom": [[-2.288, 3.208, -14.392], [-1.561, 8.823, -14.383], [-7.931, 3.988, -14.359], [-4.737, 6.432, -14.337], [0.899, 5.574, -14.338], [1.265, 8.414, -14.356], [-5.113, 3.604, -14.345], [-1.919, 6.015, -14.329], [0.502, 2.808, -14.321], [-4.336, 9.219, -14.314], [-3.928, 1.987, -12.592], [-1.128, 1.6, -12.517], [-0.342, 7.206, -12.526], [-3.505, 4.824, -12.521], [2.467, 6.834, -12.488], [-6.343, 5.182, -12.487], [-2.691, 10.426, -12.452], [-3.092, 7.607, -12.426], [-0.741, 4.416, -12.386], [-5.934, 8.026, -12.33], [-2.477, 3.197, -11.031], [-1.328, 8.846, -10.927], [0.88, 5.712, -10.873], [0.485, 2.726, -10.875], [-4.283, 9.272, -10.877], [-4.742, 6.294, -10.854], [-1.914, 6.087, -10.56], [2.882, 8.151, -10.505], [-6.735, 3.785, -10.39], [-2.124, 1.875, -8.973], [-0.083, 6.054, -8.653], [-3.798, 6.022, -8.647], [-4.103, 9.974, -8.538], [-0.384, 10.007, -8.39], [0.204, 2.168, -8.418], [-3.965, 12.013, -7.12], [-3.981, 7.984, -7.144], [-4.002, 4.034, -7.134], [-0.037, 7.998, -7.089], [0.021, 4.182, -7.064], [-5.999, 4.029, -5.668], [2.043, 4.025, -5.668], [2.022, 8.024, -5.701], [-2.002, 4.039, -5.667], [-2.023, 8.0, -5.641], [-2.007, 10.037, -4.256], [-6.022, 6.022, -4.256], [2.007, 6.022, -4.256], [-2.007, 2.007, -4.256], [-2.007, 6.022, -4.256], [0.0, 10.037, -2.844], [-4.015, 6.022, -2.844], [-4.015, 10.037, -2.844], [0.0, 2.007, -2.844], [0.0, 6.022, -2.844], [-4.015, 4.015, -1.422], [-4.015, 8.029, -1.422], [0.0, 0.0, -1.422], [0.0, 4.015, -1.422], [0.0, 8.029, -1.422], [-6.022, 4.015, 0.0], [2.007, 4.015, 0.0], [2.007, 8.029, 0.0], [-2.007, 4.015, 0.0], [-2.007, 8.029, 0.0], [-2.007, 10.037, 1.411], [-6.022, 6.022, 1.411], [2.007, 6.022, 1.411], [-2.007, 2.007, 1.411], [-2.007, 6.022, 1.411], [0.0, 10.037, 2.822], [-4.015, 6.022, 2.822], [-4.015, 10.037, 2.822], [0.0, 2.007, 2.822], [0.0, 6.022, 2.822], [-4.015, 4.015, 4.245], [-4.015, 8.029, 4.245], [0.0, 0.0, 4.245], [0.0, 4.015, 4.245], [0.0, 8.029, 4.245], [-6.008, 4.116, 5.669], [1.993, 3.907, 5.669], [1.974, 8.058, 5.69], [-2.007, 4.012, 5.656], [-1.974, 7.995, 5.69], [1.851, 5.948, 6.952], [-1.852, 10.104, 6.952], [-1.987, 2.056, 7.141], [-2.03, 5.967, 7.141], [-6.023, 6.018, 7.29], [-4.015, 10.031, 7.993], [-3.974, 2.328, 8.548], [-0.042, 5.692, 8.547], [-3.96, 5.947, 8.703], [-0.056, 2.072, 8.704], [-0.001, 8.025, 9.145], [-3.859, 8.236, 9.507], [3.859, 7.811, 9.506], [1.754, 7.829, 10.769], [-1.755, 8.219, 10.77], [-3.641, 2.718, 11.166], [-0.376, 5.3, 11.166], [-0.566, 2.384, 11.2], [-3.451, 5.633, 11.2], [-6.582, 3.343, 11.355], [-5.466, 8.692, 11.354], [-2.008, 4.009, 12.632], [1.286, 6.411, 12.72], [-1.289, 9.638, 12.72], [-2.336, 1.196, 12.747], [-1.682, 6.822, 12.747], [0.824, 3.636, 12.825], [-4.843, 4.383, 12.826], [-4.016, 10.031, 12.928], [0.424, 0.816, 12.951], [-4.44, 7.203, 12.949], [-0.409, 5.224, 14.622], [-3.61, 2.796, 14.622], [-6.023, 6.018, 14.679], [-0.0, 8.026, 14.62], [-2.816, 8.415, 14.67], [2.813, 7.633, 14.67], [-3.175, 5.553, 14.677], [-0.843, 2.466, 14.677], [-2.376, 11.2, 14.73], [2.372, 4.845, 14.73], [-2.009, 4.01, 16.597], [-4.402, 7.224, 16.593], [1.178, 6.424, 16.587], [-1.181, 9.624, 16.587], [0.386, 0.795, 16.592], [0.781, 3.614, 16.597], [-1.595, 6.817, 16.586], [-4.018, 10.032, 16.596], [1.592, 9.231, 16.584], [-4.801, 4.406, 16.597], [-0.405, 5.216, 18.485], [-2.806, 8.426, 18.484], [2.803, 7.625, 18.482], [-3.612, 2.8, 18.486], [-6.025, 6.019, 18.474], [-0.814, 2.401, 18.482], [-3.207, 5.62, 18.483], [2.407, 4.802, 18.482], [0.002, 8.025, 18.488], [-2.411, 11.242, 18.481], [-2.01, 4.011, 20.383], [-4.418, 7.214, 20.372], [1.193, 6.413, 20.38], [-1.193, 9.633, 20.383], [0.397, 0.804, 20.372], [0.79, 3.601, 20.379], [-1.6, 6.806, 20.381], [-4.018, 10.035, 20.38], [1.598, 9.244, 20.388], [-4.811, 4.416, 20.372]]}}, {"contact_face": "(110)", "contact_strains_percent": [3.0, -2.9], "area_angstrom2": 64.5, "formula": "Al21As32Ga16Ir43Ta12", "electron_barrier_eV": 0.93, "hole_barrier_eV": 0.81, "interface_energy_J_per_m2": 1.51, "rough_electron_barriers_at_the_semiconductors_upper_and_lower_faces_from_the_field_in_its_middle_eV": [1.31, 0.55], "k_mesh": [6, 2, 1], "largest_force_eV_per_angstrom": 0.102, "relaxation_settled": true, "thickest_mixed_layer_angstrom": 0.3, "contact_atoms": 55, "contact_atoms_over_3.6_angstrom_from_the_semiconductors": 31, "structure_from_the_learned_potential": {"lattice_angstrom": [[4.015, 4.015, 0.0], [-8.029, 8.029, 0.0], [-1.621, -2.044, 36.424]], "species": ["Ir", "Ir", "Ir", "Ir", "Ir", "Ir", "Ta", "Ta", "Ir", "Ta", "Ir", "Ir", "Ir", "Ir", "Ir", "Ir", "Ir", "Ir", "Al", "Al", "Al", "Al", "Al", "Al", "As", "As", "As", "As", "Ga", "Ga", "Ga", "Ga", "As", "As", "As", "As", "Al", "Al", "Al", "Al", "As", "As", "As", "As", "Ga", "Ga", "Ga", "Ga", "As", "As", "As", "As", "Al", "Al", "Al", "Al", "As", "As", "As", "As", "Ga", "Ga", "Ga", "Ga", "As", "As", "As", "As", "Al", "Al", "Al", "Al", "As", "As", "As", "As", "Ga", "Ga", "Ga", "Ga", "As", "As", "As", "As", "Ir", "Al", "Al", "Al", "Ir", "Ir", "Ir", "Ir", "Ir", "Ir", "Ta", "Ta", "Ta", "Ir", "Ir", "Ir", "Ir", "Ir", "Ir", "Ir", "Ir", "Ir", "Ta", "Ta", "Ta", "Ir", "Ir", "Ir", "Ir", "Ir", "Ir", "Ir", "Ir", "Ir", "Ta", "Ta", "Ta", "Ir", "Ir", "Ir"], "cartesian_positions_angstrom": [[-2.048, 4.082, -14.291], [2.668, 3.422, -14.27], [-2.698, 8.786, -14.261], [-4.724, 6.769, -14.211], [0.64, 1.391, -14.211], [-0.03, 6.104, -14.219], [0.299, 3.733, -12.971], [-2.394, 6.412, -12.92], [-4.363, 4.443, -12.939], [-5.028, 9.125, -12.892], [-1.694, 1.759, -12.919], [-7.083, 7.067, -12.897], [-1.983, 4.108, -11.501], [2.538, 3.437, -11.476], [-2.685, 8.638, -11.464], [-0.0, 6.126, -11.395], [0.614, 1.34, -11.292], [-4.783, 6.802, -11.277], [-4.317, 4.435, -10.442], [-3.1, 10.989, -10.381], [-1.787, 1.785, -10.285], [0.271, 3.771, -10.246], [-5.216, 9.161, -10.146], [-2.228, 6.337, -10.109], [-0.035, 6.067, -8.702], [0.042, 1.776, -8.655], [-4.163, 6.244, -8.643], [-3.934, 10.018, -8.308], [-0.007, 3.961, -7.24], [-3.998, 4.106, -7.228], [-4.071, 12.002, -6.966], [-3.955, 8.034, -6.95], [-1.911, 8.007, -5.664], [-6.024, 8.034, -5.635], [1.918, 4.031, -5.679], [-2.001, 4.019, -5.77], [-2.007, 6.022, -4.256], [-2.007, 10.037, -4.256], [2.007, 2.007, -4.256], [2.007, 6.022, -4.256], [0.0, 6.022, -2.844], [-4.015, 6.022, -2.844], [-4.015, 10.037, -2.844], [0.0, 2.007, -2.844], [0.0, 8.029, -1.422], [-4.015, 8.029, -1.422], [0.0, 0.0, -1.422], [0.0, 4.015, -1.422], [-2.007, 8.029, 0.0], [-6.022, 8.029, 0.0], [2.007, 4.015, 0.0], [-2.007, 4.015, 0.0], [-2.007, 6.022, 1.411], [-2.007, 10.037, 1.411], [2.007, 2.007, 1.411], [2.007, 6.022, 1.411], [0.0, 6.022, 2.822], [-4.015, 6.022, 2.822], [-4.015, 10.037, 2.822], [0.0, 2.007, 2.822], [0.0, 8.029, 4.245], [-4.015, 8.029, 4.245], [0.0, 0.0, 4.245], [0.0, 4.015, 4.245], [-2.011, 7.989, 5.643], [-6.024, 8.004, 5.687], [2.011, 4.052, 5.664], [-2.006, 4.023, 5.702], [-5.98, 10.069, 7.032], [-2.003, 9.952, 7.061], [-2.068, 6.038, 7.12], [2.013, 6.035, 7.126], [-4.001, 9.933, 8.466], [0.08, 1.983, 8.48], [-0.048, 6.098, 8.525], [-4.085, 5.989, 8.56], [0.17, 4.016, 9.862], [-7.416, 7.844, 9.871], [-4.681, 8.032, 9.932], [-4.029, 4.046, 10.081], [2.421, 4.679, 10.656], [-3.182, 7.572, 11.923], [-1.106, 5.428, 11.932], [-5.625, 10.002, 11.95], [0.704, 3.687, 12.362], [-3.99, 4.344, 12.639], [-6.625, 7.108, 12.703], [-1.224, 1.867, 12.709], [-2.326, 8.765, 13.812], [-4.325, 6.695, 13.832], [0.326, 6.073, 13.832], [-1.68, 4.074, 13.855], [1.049, 1.329, 13.864], [3.06, 3.34, 13.872], [0.694, 3.717, 15.194], [-4.64, 9.047, 15.222], [-1.992, 6.429, 15.218], [-4.005, 4.388, 15.27], [-1.325, 1.696, 15.27], [-6.657, 7.056, 15.295], [-1.648, 4.051, 16.618], [0.356, 6.054, 16.613], [1.028, 1.375, 16.628], [-2.318, 8.736, 16.636], [3.038, 3.38, 16.636], [-4.326, 6.72, 16.638], [-6.669, 7.069, 18.01], [-1.314, 1.712, 17.991], [-3.988, 4.382, 17.994], [-4.664, 9.068, 17.985], [0.688, 3.714, 17.996], [-1.985, 6.389, 17.981], [-4.327, 6.728, 19.403], [1.029, 1.373, 19.399], [-1.651, 4.05, 19.403], [-2.317, 8.735, 19.41], [3.035, 3.382, 19.408], [0.36, 6.058, 19.384], [-4.659, 9.069, 20.772], [0.693, 3.72, 20.773], [-1.982, 6.401, 20.761], [-6.675, 7.056, 20.809], [-1.314, 1.708, 20.787], [-3.994, 4.389, 20.797]]}, "structure_relaxed_in_r2scan": {"lattice_angstrom": [[4.015, 4.015, 0.0], [-8.029, 8.029, 0.0], [-1.605, -2.051, 36.387]], "species": ["Ir", "Ir", "Ir", "Ir", "Ir", "Ir", "Ta", "Ta", "Ir", "Ta", "Ir", "Ir", "Ir", "Ir", "Ir", "Ir", "Ir", "Ir", "Al", "Al", "Al", "Al", "Al", "Al", "As", "As", "As", "As", "Ga", "Ga", "Ga", "Ga", "As", "As", "As", "As", "Al", "Al", "Al", "Al", "As", "As", "As", "As", "Ga", "Ga", "Ga", "Ga", "As", "As", "As", "As", "Al", "Al", "Al", "Al", "As", "As", "As", "As", "Ga", "Ga", "Ga", "Ga", "As", "As", "As", "As", "Al", "Al", "Al", "Al", "As", "As", "As", "As", "Ga", "Ga", "Ga", "Ga", "As", "As", "As", "As", "Ir", "Al", "Al", "Al", "Ir", "Ir", "Ir", "Ir", "Ir", "Ir", "Ta", "Ta", "Ta", "Ir", "Ir", "Ir", "Ir", "Ir", "Ir", "Ir", "Ir", "Ir", "Ta", "Ta", "Ta", "Ir", "Ir", "Ir", "Ir", "Ir", "Ir", "Ir", "Ir", "Ir", "Ta", "Ta", "Ta", "Ir", "Ir", "Ir"], "cartesian_positions_angstrom": [[-2.046, 4.11, -14.28], [2.631, 3.423, -14.269], [-2.732, 8.776, -14.243], [-4.724, 6.784, -14.196], [0.624, 1.405, -14.193], [-0.057, 6.096, -14.199], [0.283, 3.741, -12.96], [-2.409, 6.416, -12.89], [-4.375, 4.459, -12.932], [-5.049, 9.142, -12.886], [-1.708, 1.772, -12.908], [-7.113, 7.051, -12.897], [-1.994, 4.102, -11.473], [2.542, 3.474, -11.476], [-2.669, 8.641, -11.437], [-0.025, 6.134, -11.402], [0.621, 1.334, -11.308], [-4.816, 6.866, -11.302], [-4.32, 4.474, -10.461], [-3.144, 10.997, -10.391], [-1.807, 1.792, -10.268], [0.283, 3.758, -10.26], [-5.24, 9.247, -10.131], [-2.203, 6.317, -10.06], [-0.009, 6.073, -8.675], [-0.01, 1.785, -8.626], [-4.137, 6.239, -8.609], [-3.899, 9.978, -8.285], [-0.009, 3.973, -7.257], [-3.98, 4.106, -7.232], [-4.058, 11.985, -6.982], [-3.949, 8.02, -6.929], [-1.896, 8.004, -5.653], [-6.024, 8.032, -5.63], [1.923, 4.027, -5.682], [-1.992, 4.02, -5.754], [-2.007, 6.022, -4.256], [-2.007, 10.037, -4.256], [2.007, 2.007, -4.256], [2.007, 6.022, -4.256], [0.0, 6.022, -2.844], [-4.015, 6.022, -2.844], [-4.015, 10.037, -2.844], [0.0, 2.007, -2.844], [0.0, 8.029, -1.422], [-4.015, 8.029, -1.422], [0.0, 0.0, -1.422], [0.0, 4.015, -1.422], [-2.007, 8.029, 0.0], [-6.022, 8.029, 0.0], [2.007, 4.015, 0.0], [-2.007, 4.015, 0.0], [-2.007, 6.022, 1.411], [-2.007, 10.037, 1.411], [2.007, 2.007, 1.411], [2.007, 6.022, 1.411], [0.0, 6.022, 2.822], [-4.015, 6.022, 2.822], [-4.015, 10.037, 2.822], [0.0, 2.007, 2.822], [0.0, 8.029, 4.245], [-4.015, 8.029, 4.245], [0.0, 0.0, 4.245], [0.0, 4.015, 4.245], [-2.009, 7.985, 5.625], [-6.022, 8.007, 5.669], [2.012, 4.059, 5.647], [-2.008, 4.024, 5.686], [-5.968, 10.078, 7.022], [-2.011, 9.949, 7.045], [-2.048, 6.038, 7.116], [2.008, 6.037, 7.121], [-4.0, 9.953, 8.464], [0.086, 1.986, 8.445], [-0.032, 6.09, 8.54], [-4.081, 5.994, 8.52], [0.158, 3.993, 9.874], [-7.416, 7.9, 9.851], [-4.702, 8.022, 9.892], [-4.037, 4.07, 10.086], [2.399, 4.676, 10.662], [-3.191, 7.564, 11.893], [-1.114, 5.422, 11.943], [-5.61, 10.016, 11.954], [0.712, 3.698, 12.408], [-3.972, 4.343, 12.646], [-6.671, 7.086, 12.741], [-1.218, 1.877, 12.724], [-2.324, 8.752, 13.807], [-4.327, 6.73, 13.821], [0.31, 6.069, 13.861], [-1.672, 4.084, 13.883], [1.064, 1.34, 13.886], [3.046, 3.341, 13.907], [0.689, 3.719, 15.191], [-4.639, 9.051, 15.258], [-1.999, 6.417, 15.258], [-3.999, 4.401, 15.269], [-1.327, 1.693, 15.299], [-6.665, 7.059, 15.293], [-1.652, 4.061, 16.636], [0.346, 6.057, 16.629], [1.038, 1.376, 16.643], [-2.325, 8.729, 16.646], [3.028, 3.368, 16.656], [-4.324, 6.73, 16.655], [-6.671, 7.067, 17.994], [-1.314, 1.71, 17.985], [-3.994, 4.381, 17.978], [-4.656, 9.07, 18.008], [0.688, 3.715, 18.004], [-1.991, 6.388, 17.994], [-4.327, 6.727, 19.404], [1.03, 1.371, 19.389], [-1.653, 4.05, 19.388], [-2.323, 8.729, 19.406], [3.027, 3.384, 19.398], [0.355, 6.06, 19.377], [-4.663, 9.062, 20.775], [0.688, 3.722, 20.772], [-1.981, 6.396, 20.761], [-6.684, 7.052, 20.776], [-1.31, 1.711, 20.769], [-3.99, 4.392, 20.776]]}}], "notes_on_the_results": {"notes": ["the search could add or remove atoms at the chemical potentials given, as if from a reservoir, and the interface energy includes what that gained; had the two crystals been their only source, with pure elements left over or the alloy's proportions shifted, the same cells would give 1.88 J/m², or less if those elements reacted in turn", "along (001) this ordered alloy is a stack of pure planes, and the search tried only three of each face's four endings, so which parent compound's layer meets the contact, and a surplus of up to a plane, may come from that limit or from only a slight preference"]}, "run_times": ["structure search with the learned potential PET-MAD, 4 runs (124 to 156 atoms): 434 to 1,031 s each on 16 vCPUs (AMD EPYC, Intel Xeon).", "r²SCAN relaxation in our DFT code, 3 runs (124 to 156 atoms): 139 to 306 s each on 16 vCPUs (AMD EPYC).", "r²SCAN single point in our DFT code (127 atoms): 688 s on 16 vCPUs (AMD EPYC).", "r²SCAN single point in our DFT code (156 atoms): 262 s on 60 vCPUs (AMD EPYC).", "r²SCAN single point in our DFT code (124 atoms): 184 s on 16 vCPUs (Intel Xeon)."]}